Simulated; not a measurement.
{"formula": "KNdGeS4", "space_group": "P2_1", "property": "Raman spectrum", "method": {"name": "harmonic modes at Γ, from force constants by displacements in r²SCAN+rVV10, and Born charges and Raman tensors by perturbation theory in r²SCAN, with Placzek's formula for a powder's areas at 532 nm and 300 K, off resonance", "program": "Our DFT code, with our own scripts for the modes, their symmetries and their areas", "known_error": "In our tests on 40 insulators, half of 110 measured Raman lines were met within 1.4%, and nine in ten within 7%; the line of largest area was the one that is measured strongest in 8 of 10 crystals (whose spectra we took from memory), and no efficiency was set against a measured one."}, "notes": ["Strongest means of largest area. Widths aren't calculated, and a narrow line may stand taller.", "Only a few kinds of bond are examined in naming a mode's motion, so it may also stretch others.", "Our tests of these vibrations against measurement had no crystal with a partly filled 4f shell in the core.", "Stability away from Γ wasn't calculated.", "The remaining notes are on the crystal's structure and ground state.", "Nd is calculated as trivalent, with its 4f electrons held in the core, so their moment and levels are left out. Its PAW file is pslibrary's, regenerated with an added f projector that was set by agreement with VASP.", "The gap in r²SCAN+rVV10 is usually too narrow, but the 4f levels that are left out, above all Pr's and Tb's, can really lie inside a wide gap, and make the real one narrower still."], "caution": "Some of these results are doubtful; see the notes after them.", "values": {"lines_allowed_by_symmetry": 39, "strongest_line_cm-1": 377, "strongest_line_percent_of_area": 33, "strongest_line_efficiency_1e-9_per_cm_per_sr": 650, "total_efficiency_1e-9_per_cm_per_sr": 2000, "lines": [{"frequency_cm-1": 72, "symmetry": "A", "area_percent_of_strongest": 2, "kinetic_energy_and_motion": "K 78%"}, {"frequency_cm-1": 74, "symmetry": "A", "area_percent_of_strongest": "<1", "kinetic_energy_and_motion": "Nd 40%, K 31%, S 20%"}, {"frequency_cm-1": 74, "symmetry": "B", "area_percent_of_strongest": "<1", "kinetic_energy_and_motion": "K 67%, S 19%"}, {"frequency_cm-1": 80, "symmetry": "B", "area_percent_of_strongest": 2, "kinetic_energy_and_motion": "K 34%, S 23%, Nd 22%"}, {"frequency_cm-1": 81, "symmetry": "A", "area_percent_of_strongest": 2, "kinetic_energy_and_motion": "Nd 44%, S 20%, K 19%"}, {"frequency_cm-1": 82, "symmetry": "B", "area_percent_of_strongest": 2, "kinetic_energy_and_motion": "K 50%, Nd 40%"}, {"frequency_cm-1": 88, "symmetry": "A", "area_percent_of_strongest": 4, "kinetic_energy_and_motion": "Nd 48%, S 30%, K 15%"}, {"frequency_cm-1": 90, "symmetry": "A", "area_percent_of_strongest": 5, "kinetic_energy_and_motion": "S 39%, Nd 27%, K 19%"}, {"frequency_cm-1": 106, "symmetry": "A", "area_percent_of_strongest": 6, "kinetic_energy_and_motion": "K 46%, Ge 29%, S 19%"}, {"frequency_cm-1": 107, "symmetry": "B", "area_percent_of_strongest": 3, "kinetic_energy_and_motion": "S 34%, K 33%, Nd 30%"}, {"frequency_cm-1": 117, "symmetry": "A", "area_percent_of_strongest": 6, "kinetic_energy_and_motion": "S 87%; turns GeS₄ groups"}, {"frequency_cm-1": 121, "symmetry": "B", "area_percent_of_strongest": 10, "kinetic_energy_and_motion": "S 67%, Ge 23%"}, {"frequency_cm-1": 126, "symmetry": "B", "area_percent_of_strongest": "<1", "kinetic_energy_and_motion": "Nd 39%, Ge 34%, S 19%"}, {"frequency_cm-1": 131, "symmetry": "A", "area_percent_of_strongest": 8, "kinetic_energy_and_motion": "K 64%, Ge 19%, S 15%"}, {"frequency_cm-1": 135, "symmetry": "B", "area_percent_of_strongest": "<1", "kinetic_energy_and_motion": "K 82%"}, {"frequency_cm-1": 142, "symmetry": "B", "area_percent_of_strongest": "<1", "kinetic_energy_and_motion": "Nd 46%, S 31%, Ge 22%"}, {"frequency_cm-1": 147, "symmetry": "A", "area_percent_of_strongest": 6, "kinetic_energy_and_motion": "S 50%, Nd 26%, Ge 18%"}, {"frequency_cm-1": 149, "symmetry": "A", "area_percent_of_strongest": 2, "kinetic_energy_and_motion": "S 47%, Ge 28%, Nd 25%"}, {"frequency_cm-1": 157, "symmetry": "B", "area_percent_of_strongest": "<1", "kinetic_energy_and_motion": "S 91%; turns GeS₄ groups"}, {"frequency_cm-1": 173, "symmetry": "A", "area_percent_of_strongest": 2, "kinetic_energy_and_motion": "S 87%; turns GeS₄ groups"}, {"frequency_cm-1": 186, "symmetry": "B", "area_percent_of_strongest": 1, "kinetic_energy_and_motion": "S 97%; turns GeS₄ groups"}, {"frequency_cm-1": 195, "symmetry": "A", "area_percent_of_strongest": 2, "kinetic_energy_and_motion": "S 91%; stretches Nd–S"}, {"frequency_cm-1": 197, "symmetry": "A", "area_percent_of_strongest": 3, "kinetic_energy_and_motion": "S 86%; stretches Nd–S"}, {"frequency_cm-1": 206, "symmetry": "B", "area_percent_of_strongest": 7, "kinetic_energy_and_motion": "S 91%; bends GeS₄ groups"}, {"frequency_cm-1": 216, "symmetry": "B", "area_percent_of_strongest": 9, "kinetic_energy_and_motion": "S 90%; bends GeS₄ groups"}, {"frequency_cm-1": 230, "symmetry": "A", "area_percent_of_strongest": 15, "kinetic_energy_and_motion": "S 93%; bends GeS₄ groups"}, {"frequency_cm-1": 233, "symmetry": "B", "area_percent_of_strongest": 3, "kinetic_energy_and_motion": "S 80%, Ge 17%; bends GeS₄ groups"}, {"frequency_cm-1": 247, "symmetry": "A", "area_percent_of_strongest": 29, "kinetic_energy_and_motion": "S 87%; bends GeS₄ groups"}, {"frequency_cm-1": 247, "symmetry": "B", "area_percent_of_strongest": 4, "kinetic_energy_and_motion": "S 87%; bends GeS₄ groups"}, {"frequency_cm-1": 263, "symmetry": "A", "area_percent_of_strongest": 13, "kinetic_energy_and_motion": "S 89%; bends GeS₄ groups"}, {"frequency_cm-1": 274, "symmetry": "B", "area_percent_of_strongest": "<1", "kinetic_energy_and_motion": "S 89%; bends GeS₄ groups"}, {"frequency_cm-1": 377, "symmetry": "A", "area_percent_of_strongest": 100, "kinetic_energy_and_motion": "S 93%; stretches Ge–S"}, {"frequency_cm-1": 380, "symmetry": "B", "area_percent_of_strongest": 5, "kinetic_energy_and_motion": "S 84%, Ge 15%; stretches Ge–S"}, {"frequency_cm-1": 381, "symmetry": "A", "area_percent_of_strongest": 11, "kinetic_energy_and_motion": "S 72%, Ge 28%; stretches Ge–S antisymmetrically"}, {"frequency_cm-1": 384, "symmetry": "B", "area_percent_of_strongest": 1, "kinetic_energy_and_motion": "S 82%, Ge 17%; stretches Ge–S"}, {"frequency_cm-1": 399, "symmetry": "A", "area_percent_of_strongest": 23, "kinetic_energy_and_motion": "S 70%, Ge 29%; stretches Ge–S antisymmetrically"}, {"frequency_cm-1": 405, "symmetry": "B", "area_percent_of_strongest": 2, "kinetic_energy_and_motion": "S 67%, Ge 32%; stretches Ge–S antisymmetrically"}, {"frequency_cm-1": 421, "symmetry": "B", "area_percent_of_strongest": "<1", "kinetic_energy_and_motion": "S 65%, Ge 35%; stretches Ge–S antisymmetrically"}, {"frequency_cm-1": 423, "symmetry": "A", "area_percent_of_strongest": 14, "kinetic_energy_and_motion": "S 65%, Ge 35%; stretches Ge–S antisymmetrically"}], "optical_modes_by_where_symmetry_allows_them": {"Raman and infrared": "20A + 19B"}, "mean_electronic_permittivity": 4.57}, "structure": {"cell": {"a": 6.591, "b": 6.696, "c": 8.566, "beta": 107.71}, "sites": [["K", "2a", 0.2331, 0, 0.4353], ["Nd", "2a", 0.2706, 0.0131, 0.9467], ["Ge", "2a", 0.2804, 0.4831, 0.1843], ["S", "2a", 0.0823, 0.4804, 0.3467], ["S", "2a", 0.0818, 0.4322, 0.9273], ["S", "2a", 0.4767, 0.7433, 0.7693], ["S", "2a", 0.4833, 0.7525, 0.2157]], "relaxed_in": "r²SCAN+rVV10", "starting_structure": "a calculated one from the Materials Project"}, "ground_state": {"method": "r²SCAN+rVV10", "program": "our DFT code", "energy_above_hull_meV_per_atom": 0, "magnetic_order_without_4f_moments": "none"}, "notes_on_the_results": {"notes": ["In the vibration at 377 cm⁻¹, with the largest move of an atom taken as 0.1 Å, the first-order changes of length include +0.01 to +0.12 Å for Ge–S (2.18 to 2.22 Å long, and changing most at 2.22), −0.03 to +0.02 Å for Nd–S (2.87 to 3.05 Å long, and changing most at 2.89) and −0.10 to +0.03 Å for K–S (3.19 to 3.63 Å long, and changing most at 3.20).", "For the three strongest lines, the sites with at least 15% of the kinetic energy are: S2 (48%) and S4 (31%) in the A line at 377 cm⁻¹; S4 (41%) and S3 (29%) in the A line at 247 cm⁻¹; Ge (29%), S4 (27%) and S2 (26%) in the A line at 399 cm⁻¹. An element's sites are numbered in the structure's order.", "With a least direct gap of only 2.82 eV in r²SCAN+rVV10, the Raman strengths are rough, and in our test a gap of 1.2 eV gave ZnO the wrong strongest line. They grow fast as a gap narrows, so any error in the gap shows in them, and a laser of 2.33 eV that is near the real gap, or above it, gives other strengths, by resonance.", "Polar modes are given at their transverse frequencies, with only the Raman area that is scattered within about 15 cm⁻¹ of those. Their longitudinal and oblique waves scatter at other frequencies, up to 444 cm⁻¹, and are left out of the lines, the total and the shares."]}, "run_times": {"this_property": ["Our DFT code, r²SCAN+rVV10 finite-difference Γ-point phonons with their ground state (14 atoms, 48 k-points): 25 min on 16 vCPUs (AMD EPYC).", "Our DFT code, r²SCAN DFPT permittivity and Born charges with their ground state (14 atoms, 48 k-points, 128-point k-mesh for the field's response in a reduced basis, 384-point k-mesh for the sum of the electric susceptibility): 2.5 min on 16 vCPUs (AMD EPYC).", "Our DFT code, r²SCAN DFPT Raman tensors and χ⁽²⁾ with their ground state (14 atoms, 48 k-points, 144-point k-mesh for the field's response in a reduced basis): 18 min on 16 vCPUs (AMD EPYC).", "Together these used 12 vCPU-hours."]}}